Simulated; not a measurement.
{"formula": "ZrO2", "space_group": "P4_2/nmc", "property": "a dopant's or impurity's charge states, levels and formation energy", "of": {"defect": "Cd on Zr's site"}, "series": ["Guests on Zr's site in ZrO2 (P4_2/nmc)", "Cd on Zr's site in different crystals"], "results": {"r²SCAN": {"method": {"name": "r²SCAN supercell at one k-point, searched from several starting structures in PBEsol, corrected for its size, and set against HSE06's band edges, with the energies of the states that are stable or nearly so from a larger supercell of 144 atoms", "program": "VASP 6.6.1 for the supercells and the alignment of the band edges, and our DFT code for the host's permittivities, gap in HSE06 and competing phases, with our own scripts for the search, the relaxations and the size correction", "known_error": "As it's run here, against 16 measured levels of s and p elements on a site (12 in Si or Ge), this method was 0.09 eV off on average, or 7% of the gap (34% at worst), where guessing mid-gap is 31% off. That passed our mark. It gave no value for 2 more. The tests of the method as it's run here weren't blind: the calculation, and our rules for which values count, were refined after results on those cases had been seen, though nothing was fitted to them. Formation energies were checked only for 8 interstitial 3d metals in Si, and were 0.43 eV (16%) from measured ones on average, and mostly too low.", "formation_energies": "They are VASP's, all lowered by 0.15 eV, which is our DFT code's difference from it on single points at a charge of −2, each with its own elements. That is because VASP's PAW files here are lighter."}, "values": {"host_band_gap_in_HSE06_eV": 5.71, "stable_charges": [0, -2], "further_charges_may_be_stable": true, "transition_levels": [{"charges": "0/-2", "above_valence_band_eV": 1.51, "below_conduction_band_eV": 4.2}], "formation_energy_with_fermi_level_at_valence_band_top_eV": {"0": 3.0, "-1": 4.98, "-2": 6.01}, "formation_energy_with_fermi_level_in_mid_gap_eV": 0.3, "growth_for_these_energies": {"favours_the_defect": "most", "chemical_potentials_from_elements_at_0_K_eV": {"Cd": -1.42, "Zr": -8.96}, "in_equilibrium_with": ["O₂ gas at 1000 K and 1 bar", "solid CdO from the Materials Project"]}, "capture_of_a_carrier": {"charge_before": 0, "captures": "electron", "zero_phonon_line_eV": 3.73, "relaxation_energy_eV": 3.47, "classical_barrier_to_nonradiative_capture_eV": 0.0, "emission_peak_if_radiative_eV": null, "emission_width_at_300_K_eV": null}}, "bader_charges": {"method": "Bader's partition of r²SCAN's density in our DFT code, on VASP's structures and spins, in units of e. They are usually much smaller than formal charges.", "by_the_cell's_charge": {"+2": {"guest": 1.38, "atom_that_it_replaces": 2.7, "nearest_neighbours": [{"element": "O", "count": 6, "mean_charge": -1.32, "in_the_perfect_crystal": -1.35}]}, "0": {"guest": 1.39, "atom_that_it_replaces": 2.7, "nearest_neighbours": [{"element": "O", "count": 8, "mean_charge": -1.26, "in_the_perfect_crystal": -1.35}]}, "−2": {"guest": 1.37, "atom_that_it_replaces": 2.7, "nearest_neighbours": [{"element": "O", "count": 8, "mean_charge": -1.34, "in_the_perfect_crystal": -1.35}]}}}, "second_code": {"method": "Our DFT code repeated the stable states in r²SCAN as single points on VASP's structures and spins, with its own PAW files and its own energies of the elements. It then searched each for a lower electronic state, with the spin free and the atoms held. The structures, the band edges, any change in a larger supercell and any hydrogen-like estimate are taken from the first calculation, so those aren't checked.", "levels_above_valence_band": {"(0/−2)": {"VASP_eV": 1.51, "dft_eV": 1.52, "difference_as_percent_of_the_gap": 0.3}}, "formation_energy_from_the_elements_in_mid_gap": {"VASP_eV": 8.0, "dft_eV": 7.85, "difference_as_percent": -1.9}, "search_by_charge": {"+2": "It found no state more than 0.05 eV lower.", "0": "It found no state more than 0.05 eV lower.", "−2": "It found no state more than 0.05 eV lower."}}, "g0w0": {"method": "Our DFT code ran G₀W₀ from r²SCAN, without spin–orbit coupling, on the host's own cell, with a k-mesh of 4×4×3, and on the defect's closed shells, with the supercell's 60 sites and one k-point. A closed shell's quasiparticle gives the level with the atoms held, and our own code corrects that for the cell's size, taking its charge as a point. VASP's energy of the relaxation that follows is added where an electron leaves, and subtracted where one arrives. A level that takes several electrons at once is the mean of its steps. These levels weren't converged in the cell's size or checked against measurements, and a d or f level can depend strongly on the functional from which G₀W₀ starts.", "host's_gap_eV": 6.01, "levels": {"(0/−2)": {"r²SCAN's_level_as_percent_of_HSE06's_gap": 26, "G₀W₀'s_level_above_its_valence_band_eV": 1.5, "as_percent_of_its_gap": 25, "steps": [{"from_charge": 0, "to_charge": -1, "G₀W₀'s_level_with_the_atoms_held_eV": 5.75, "r²SCAN's_relaxation_energy_eV": 3.47, "change_in_a_larger_supercell_eV": 0.07}, {"from_charge": -2, "to_charge": -1, "G₀W₀'s_level_with_the_atoms_held_eV": 0.16, "r²SCAN's_relaxation_energy_eV": 0.43, "change_in_a_larger_supercell_eV": 0.05}]}}}}, "HSE06": {"method": {"name": "HSE06 supercell at one k-point, with the atoms relaxed from where r²SCAN left them after a search in PBEsol, and also from where the other hybrid did, and corrected for its size, with r²SCAN's changes of energy in a larger supercell of 144 atoms", "program": "Our DFT code, after the semilocal runs in VASP 6.6.1, with our own scripts for the search, the relaxations and the size correction", "known_error": "As it's run here, against 18 measured levels of s and p elements on a site (13 in Si or Ge), this method was 0.08 eV off on average, or 9% of the gap (36% at worst), and mostly too high, where guessing mid-gap is 32% off. That passed our mark. The tests of the method as it's run here weren't blind: the calculation, and our rules for which values count, were refined after results on those cases had been seen, though nothing was fitted to them."}, "values": {"host_band_gap_eV": 5.71, "stable_charges": [0, -2], "further_charges_may_be_stable": true, "transition_levels": [{"charges": "0/-2", "above_valence_band_eV": 1.64, "below_conduction_band_eV": 4.07}]}}, "DD-RSH-CAM": {"method": {"name": "DD-RSH-CAM supercell at one k-point, with the atoms relaxed from where r²SCAN left them after a search in PBEsol, and also from where the other hybrid did, and corrected for its size, with r²SCAN's changes of energy in a larger supercell of 144 atoms", "program": "Our DFT code, after the semilocal runs in VASP 6.6.1, with our own scripts for the search, the relaxations and the size correction", "known_error": "As it's run here, against 16 measured levels of s and p elements on a site (13 in Si or Ge), this method was 0.10 eV off on average, or 10% of the gap (42% at worst), and mostly too high, where guessing mid-gap is 31% off. That passed our mark. It gave no value for 2 more. The tests of the method as it's run here weren't blind: the calculation, and our rules for which values count, were refined after results on those cases had been seen, though nothing was fitted to them."}, "values": {"host_band_gap_eV": 6.64, "stable_charges": [0, -2], "further_charges_may_be_stable": true, "transition_levels": [{"charges": "0/-2", "above_valence_band_eV": 2.29, "below_conduction_band_eV": 4.35}]}}}, "formation_energy_from_the_elements_in_mid_gap": {"about": "The guest comes from its element at 0 K, and any atom that it replaces returns to its own, so no compound limits their chemical potentials. The Fermi level is in the middle of HSE06's gap, and each method has its own lowest charge there. The elements have r²SCAN's structures and magnetic orders in each method, but for weak moments and moves worth under 0.05 eV, and any change that r²SCAN found in a larger supercell is added in each. Unless it's noted otherwise, the r²SCAN and rev-vdW-DF2 values are VASP's, shifted by our DFT code's difference from it on single points in r²SCAN. The HSE06 value comes from the same code and supercells as its levels, with no dispersion forces. The rev-vdW-DF2 value comes from single points in VASP on r²SCAN's structures and spins, at each charge within 0.5 eV of the lowest in r²SCAN. HSE06's and rev-vdW-DF2's formation energies haven't been checked against measurements. HSE06's value rests on elemental Zr, and a hybrid is poorly suited to a metal with partly filled d bands.", "r²SCAN": {"program": "VASP, shifted towards our DFT code", "charge": -2, "energy_eV": 7.85}, "HSE06": {"program": "our DFT code", "charge": -2, "energy_eV": 7.98, "by_charge_with_fermi_level_at_valence_band_top_eV": {"0": 10.41, "−2": 13.69}}, "rev-vdW-DF2": {"program": "VASP, shifted towards our DFT code", "charge": -2, "energy_eV": 7.56}, "agreement": {"on_the_sign": "they agree", "spread_eV": 0.42, "spread_as_percent_of_the_mean_size": 5}}, "explaining_quantities": {"about": "These are for the first supercell, and the charges that came out stable, except those whose energy is only an estimate. Each functional relaxes from the last one's structure, and stops once it's predicted to gain under 8 meV more (16 in r²SCAN, after its first step), so distances may be a few hundredths of an Å off its own minimum, or still the last one's. One k-point can split bonds that should be equal, by as much as 6% for a soft centre in a narrow gap, and so a splitting of that size doesn't show a real distortion. A guest's move off its site may be false too. Orbitals are Kohn–Sham ones at the supercell's one k-point, which misses the band edges, and count from that functional's own valence-band top with no correction for the cell's charge, so they aren't transition levels. The nearest atoms needn't all be bonded.", "host_band_edges_on_r²SCAN's_structure_with_the_mean_potentials_aligned": {"r²SCAN": {"valence_band_top_eV": 0.0, "conduction_band_bottom_eV": 4.59}, "HSE06": {"valence_band_top_eV": -0.72, "conduction_band_bottom_eV": 4.99}}, "host_static_permittivity_in_r²SCAN_principal_values": [18.0, 76.2, 76.2], "r²SCAN": {"moments_and_shares": "within VASP's atomic spheres", "nearest_atoms_of_the_replaced_atom_Å": {"O": [2.08, 2.08, 2.08, 2.08, 2.39, 2.39, 2.39, 2.39]}, "by_charge": {"+2": {"is_settled": false, "nearest_atoms_Å": {"O": [2.25, 2.26, 2.31, 2.32, 2.39, 2.41, 3.12, 3.13]}, "guest_off_its_site_Å": 0.04, "largest_move_of_a_host_atom_Å": 1.33, "the_cell's_moment_μB": 0, "highest_filled_orbital": {"eV": 0.17, "percent_on_the_guest": 8}, "lowest_empty_orbital": {"eV": 3.93, "percent_on_the_guest": 3}}, "0": {"nearest_atoms_Å": {"O": [2.21, 2.22, 2.23, 2.45, 2.5, 2.59, 2.62]}, "guest_off_its_site_Å": 0.11, "largest_move_of_a_host_atom_Å": 1.14, "the_cell's_moment_μB": 0, "highest_filled_orbital": {"eV": 0.08, "percent_on_the_guest": 8}, "lowest_empty_orbital": {"eV": 4.13, "percent_on_the_guest": 2}}, "-2": {"no_atom_moved_in_this_functional": true, "nearest_atoms_Å": {"O": [2.21, 2.21, 2.22, 2.22, 2.55, 2.55, 2.55, 2.55]}, "guest_off_its_site_Å": 0.0, "largest_move_of_a_host_atom_Å": 0.17, "the_cell's_moment_μB": 0, "highest_filled_orbital": {"eV": 0.06, "percent_on_the_guest": 10}, "lowest_empty_orbital": {"eV": 4.75, "percent_on_the_guest": 0}}}}, "HSE06": {"moments_and_shares": "Hirshfeld's and Voronoi's, in our DFT code", "nearest_atoms_of_the_replaced_atom_Å": {"O": [2.07, 2.07, 2.07, 2.07, 2.4, 2.4, 2.4, 2.4]}, "by_charge": {"+2": {"is_settled": false, "nearest_atoms_Å": {"O": [2.23, 2.24, 2.34, 2.35, 2.39, 2.42, 3.15, 3.19]}, "guest_off_its_site_Å": 0.04, "largest_move_of_a_host_atom_Å": 1.36, "the_cell's_moment_μB": 0, "highest_filled_orbital": {"eV": 0.16, "percent_on_the_guest": 2}, "lowest_empty_orbital": {"eV": 5.52, "percent_on_the_guest": 11}}, "0": {"nearest_atoms_Å": {"O": [2.22, 2.23, 2.24, 2.46, 2.52, 2.61, 2.64]}, "guest_off_its_site_Å": 0.12, "largest_move_of_a_host_atom_Å": 1.15, "the_cell's_moment_μB": 0, "highest_filled_orbital": {"eV": 0.03, "percent_on_the_guest": 4}, "lowest_empty_orbital": {"eV": 5.73, "percent_on_the_guest": 1}}, "-2": {"nearest_atoms_Å": {"O": [2.22, 2.22, 2.22, 2.22, 2.55, 2.55, 2.55, 2.55]}, "guest_off_its_site_Å": 0.0, "largest_move_of_a_host_atom_Å": 0.17, "the_cell's_moment_μB": 0, "highest_filled_orbital": {"eV": -0.01, "percent_on_the_guest": 7}, "lowest_empty_orbital": {"eV": 5.88, "percent_on_the_guest": 0}}}}, "DD-RSH-CAM": {"moments_and_shares": "Hirshfeld's and Voronoi's, in our DFT code", "nearest_atoms_of_the_replaced_atom_Å": {"O": [2.06, 2.06, 2.06, 2.06, 2.41, 2.41, 2.41, 2.41]}, "by_charge": {"+2": {"is_settled": false, "nearest_atoms_Å": {"O": [2.22, 2.23, 2.36, 2.38, 2.39, 2.42, 3.18, 3.23]}, "guest_off_its_site_Å": 0.06, "largest_move_of_a_host_atom_Å": 1.39, "the_cell's_moment_μB": 0, "highest_filled_orbital": {"eV": 0.09, "percent_on_the_guest": 2}, "lowest_empty_orbital": {"eV": 6.4, "percent_on_the_guest": 17}}, "0": {"nearest_atoms_Å": {"O": [2.23, 2.23, 2.25, 2.46, 2.52, 2.6, 2.63]}, "guest_off_its_site_Å": 0.11, "largest_move_of_a_host_atom_Å": 1.16, "the_cell's_moment_μB": 0, "highest_filled_orbital": {"eV": 0.0, "percent_on_the_guest": 3}, "lowest_empty_orbital": {"eV": 6.76, "percent_on_the_guest": 1}}, "-2": {"nearest_atoms_Å": {"O": [2.23, 2.23, 2.23, 2.23, 2.55, 2.55, 2.55, 2.55]}, "guest_off_its_site_Å": 0.0, "largest_move_of_a_host_atom_Å": 0.18, "the_cell's_moment_μB": 0, "highest_filled_orbital": {"eV": -0.03, "percent_on_the_guest": 5}, "lowest_empty_orbital": {"eV": 6.82, "percent_on_the_guest": 0}}}}}, "structure": {"host": {"relaxed_in": "r²SCAN", "relaxed_by": "our DFT code", "origin_choice": 2, "cell": {"a": 3.601, "c": 5.227}, "sites": [["Zr", "2a", 0.75, 0.25, 0.75], ["O", "4d", 0.25, 0.25, 0.0532]], "starting_structure": "a calculated one from the Materials Project"}, "defect_in_r²SCAN": {"supercell_vectors_Å": [[3.601, 7.202, -5.227], [3.601, 7.202, 5.227], [7.202, -3.601, -5.227]], "the_16_nearest_atoms_from_the_guest_by_charge_Å": {"+2, not settled": [["O", 1.9, 0.09, -1.19], ["O", -0.07, 1.92, 1.18], ["O", -1.81, -0.04, 1.43], ["O", -0.07, -1.78, -1.48], ["O", -0.09, 1.82, -1.55], ["O", 1.84, -0.02, 1.56], ["O", 0.91, -2.69, 1.29], ["O", -2.71, -0.83, -1.33], ["Zr", 1.69, 1.79, 2.5], ["Zr", 1.8, -1.66, -2.52], ["Zr", 3.56, -0.03, 0.01], ["Zr", -0.03, 3.6, -0.01], ["Zr", -1.74, 1.77, 2.62], ["Zr", 1.71, 1.84, -2.63], ["Zr", -1.9, -1.76, 2.66], ["Zr", -0.18, -3.7, -0.28]], "0": [["O", -0.13, 1.89, 1.11], ["O", 1.84, 0.07, -1.23], ["O", -1.94, -0.01, -1.07], ["O", -0.13, -1.9, 1.16], ["O", 1.91, -0.07, 1.53], ["O", -0.08, -1.92, -1.61], ["O", -0.05, 2.03, -1.61], ["O", -2.08, 0.06, 1.6], ["O", -1.97, 0.03, -2.55], ["Zr", 1.68, 1.71, 2.54], ["Zr", 1.69, -1.62, -2.62], ["Zr", 3.52, -0.04, -0.02], ["Zr", -0.13, -3.52, -0.04], ["Zr", -0.05, 3.6, -0.02], ["Zr", 1.73, -1.84, 2.59], ["Zr", 1.72, 1.85, -2.63]], "-2": [["O", -1.89, 0.0, -1.15], ["O", 0.0, 1.89, 1.16], ["O", 1.89, 0.01, -1.16], ["O", 0.01, -1.89, 1.16], ["O", 1.96, 0.0, 1.63], ["O", 0.0, 1.96, -1.63], ["O", 0.0, -1.96, -1.63], ["O", -1.96, 0.0, 1.63], ["Zr", 0.02, 3.56, 0.0], ["Zr", -3.56, 0.02, 0.01], ["Zr", -0.02, -3.56, -0.01], ["Zr", 3.56, -0.02, 0.01], ["Zr", 1.8, -1.77, -2.62], ["Zr", -1.8, 1.77, -2.62], ["Zr", 1.77, 1.8, 2.62], ["Zr", -1.77, -1.8, 2.62]]}}}, "notes": {"on all the methods": ["Charges from +2 to −4 were calculated, in a supercell of 60 atoms whose images lie 9.6 Å apart. There, at one mean-value k-point, away from Γ, VASP relaxed 124 defect structures with PBEsol, and then, with r²SCAN, the best at each charge that the defect held. A relaxation stops, often at its first step in the second functional, once it is predicted to gain under 4 meV more in the first or 8 meV in the second (16 after its first step), and that gain is counted. One that runs out of steps may have up to 50 meV left. The size correction (after Kumagai and Oba) uses a static permittivity of 18 to 76 by axis. Of the structures in PBEsol, 52 began from random distortions, at charges of +2, +1, 0, −1 and −2, and seven of these came to no usable end. Where PBEsol left other forms near the best there, the lowest few were relaxed in r²SCAN too. Next, six in PBEsol began from the best structure of a nearby charge. Last, at +1 and 0, 23 in PBEsol began with two of the host's O atoms joined, which led to a lower state at a charge of +1 and 0. That stage, with its finds carried to nearby charges, lowered the first supercell's own state by 0.97 eV at +2, 0.38 eV at +1 and 0.43 eV at 0.", "This Cd has no valence electron left to give once the defect's charge is −2, so at 0 and +2 the further holes are on the host's atoms.", "Only the nearest neighbours are listed, so longer bonds may be left out.", "Every value leaves out spin–orbit coupling, which in r²SCAN hardly changes the host's gap.", "The host was relaxed with its symmetry kept. On a coarser k-mesh that both codes took, VASP's gap with the supercell's PAW files differs from our DFT code's in HSE06 by +0.002 eV (+0.0%), and in DD-RSH-CAM by +0.007 eV (+0.1%).", "DD-RSH-CAM's share of exact exchange comes from the electronic permittivity in r²SCAN, and wasn't made self-consistent. Fitted to the screening in the random-phase approximation on r²SCAN's bands, its inverse range is 1.49 Å⁻¹.", "The search can still miss a lower structure. In 91 settled defects of a random sample, twelve further random starting structures at each charge that they held lowered the least energy at some Fermi level by over 0.1 eV in 11, in r²SCAN's first supercell. The median of those falls was 0.4 eV (17% of the gap), and the largest 1.9 eV. Counting unstable charges too, 27 of 424 states fell by over 0.1 eV. This record's values include no such further random structures.", "At a charge of +1 and 0, the search's last stage replaced its earlier state, for a gain of under 0.5 eV. That earlier state could still be the lower in a larger supercell or a hybrid.", "To scale any error here, 0.1 eV is 1.8% of this crystal's gap in HSE06. The tests and other runs of ours that the methods' notes cite mostly used earlier builds of the programs."], "on r²SCAN": ["Aligned by the mean electrostatic potential, HSE06's valence-band top lies 0.72 eV below r²SCAN's, and its conduction-band bottom 0.40 eV above r²SCAN's, whose gap is 4.59 eV with the supercell's settings. Unless it is said below, a deep level stays put while those edges move, so its depth changes by that edge's shift.", "With r²SCAN, VASP also relaxed the states that are stable or nearly so in a larger supercell, of 144 atoms whose images lie 12.7 Å apart, and corrected them likewise. That changed their energies by +0.10 eV at +2, −0.04 eV at +1, −0.08 eV at 0, −0.01 eV at −1 and +0.04 eV at −2. The results include those changes, while the structures and the relaxation that follows a capture are the first cell's. Any other charge takes the change of the nearest one that was repeated. Counting from the valence-band top, the first cell alone gave (+2/0) at 1.19 eV; (0/−2) at 1.44 eV. Not all of that is settled.", "The level (0/−2) takes more than one electron at once (negative U), and there the charge −1 lies 0.48 eV higher.", "At a charge of −2, it has 8 O at 2.21 to 2.55 Å, where Zr had 8 O at 2.07 to 2.40 Å. At a charge of 0, it has 8 O at 2.20 to 2.62 Å, where Zr had 8 O at 2.07 to 2.40 Å, and one O atom has moved 1.1 Å towards the defect's site, and two O have formed a bond of 1.48 Å. At a charge of +2, it has 6 O at 2.25 to 2.41 Å, where Zr had 8 O at 2.07 to 2.40 Å (of which 2 O are now 3.13 Å away), and 2 O atoms have moved 1.3 Å away from the defect's site, and two O have formed a bond of 1.48 Å.", "At a charge of 0 the defect can capture an electron from the conduction-band bottom, which frees 3.73 eV. The atoms then move, by 7.6 amu^½ Å in mass-weighted distance, and give 3.47 eV to phonons, so the emission peaks at 0.25 eV. Of that relaxation, 0.31 eV is the correction for the cell's size, mostly for the ions' polarisation beyond it. The motion and its forces are only those within the cell. By the forces that set off that motion, the phonons' mean energy is 60 meV, and so the Huang–Rhys factor is 58. That makes the band 1.08 eV wide at half its height in the cold, and 1.19 eV at 300 K. The two states' parabolas cross 0.00 eV up, which is the classical barrier to capture without light. Any error in HSE06's gap passes into these energies. This capture is at the level (0/−1), 1.98 eV above the valence-band top and 3.73 eV below the conduction-band bottom. That isn't among the levels above, since the state at a charge of −1 misses being stable by 0.48 eV where it comes nearest. In that state, with one unpaired electron and 58% of the atoms' spin on four O, it has 8 O at 2.19 to 2.57 Å, where Zr had 8 O at 2.07 to 2.40 Å. Stiff modes rule the phonons' mean energy, so the Huang–Rhys factor is a lower bound. By these energies so much of what the capture frees goes to phonons that it would hardly give light, so its peak and width are only for information. In our tests of an earlier version of this method in GaN, emission peaks were 0.15 to 0.9 eV too low, or 4 to 26% of its gap.", "At a charge of +2, but for the move of the valence-band top to HSE06's, holes are bound hardly more deeply than in the perfect crystal, if at all, and may lie on the host. So that charge isn't counted. Whether a charge more positive than 0 is stable isn't known, since that turns on an energy that this method can't give.", "These numbers aren't settled, and are only for information. With the Fermi level at the valence-band top, the formation energy came out at 0.79 eV at a charge of +2 and 2.04 eV at +1. Counted from the valence-band top, the runs put the level (+2/0) at 1.10 eV.", "O₂ is taken as no richer than at 1000 K and 1 bar, and all else is at 0 K. With the Fermi level less than 2.70 eV below the conduction-band bottom its energy is below zero, so it would form until it had pushed the Fermi level back.", "HSE06 often makes so wide a gap too narrow, by a few tenths of an eV or, in the widest, by over 2 eV, so levels may lie further from one edge or both than is given, and one just inside the true gap may be missed. The edges' error also passes into the formation energies of charged states, and of those with a shallow or localised carrier.", "The chemical potentials rest on energies at 0 K in r²SCAN, by our DFT code, of the elements, the host and any competing phases, each relaxed within its symmetry and searched for lower magnetic states in small cells. Those phases were picked from lists of known and predicted crystals by earlier calculations and learned potentials' estimates, so one may have been missed. Unmeasured cells that seem to be only the host with a little of the guest weren't counted.", "Between the charges +2 and 0 this Cd's Bader charge changes by only 0.01 e, so the carriers that make that difference probably lie mostly on the host's atoms.", "Between the charges 0 and −2 this Cd's Bader charge changes by only 0.02 e, so the carriers that make that difference probably lie mostly on the host's atoms."], "on HSE06": ["Our DFT code then relaxed the perfect cell and seven of the defect's structures in HSE06, on the same lattice. The perfect cell's atoms moved by up to 0.02 Å, which gained 0.02 eV, and the defect's structures were given the same moves beforehand. The valence-band top and the gap of 5.71 eV are HSE06's by our DFT code for the crystal's own cell, whose atoms were relaxed likewise, but on a k-mesh and with its symmetry kept. That hardly changed the gap.", "The study in r²SCAN has these doubts. At a charge of +2, but for the move of the valence-band top to HSE06's, holes are bound hardly more deeply than in the perfect crystal, if at all, and may lie on the host. So that charge isn't counted. Whether a charge more positive than 0 is stable isn't known, since that turns on an energy that this method can't give. The hybrid started only from its structures and what those became in the other hybrid, so a level beside a charge of +2 isn't settled here either.", "At a charge of +2, some of the holes are in a bond between the host's own O atoms. In HSE06 the lowest such bond that we found in the perfect crystal, calculated likewise, has its own level (+2/0) 1.36 eV above the valence-band top. The defect's state in HSE06 lies 0.28 eV higher than it would with such holes in such bonds far away, so they are taken as the host's, and that method counts no charge from +2 up. Whether a charge more positive than 0 is stable isn't known.", "At each structure's end our DFT code searched for a lower electronic state, with the net spin free. The atoms were held in that search, so it can miss a state that is lower only once they have moved. For the states that count it found none more than 0.03 eV lower.", "At a charge of +1 the defect was also relaxed from the structure and spin that it has in DD-RSH-CAM, which gave no clearly lower state that it holds tightly.", "With r²SCAN, VASP also relaxed the states that are stable or nearly so in a larger supercell, of 144 atoms whose images lie 12.7 Å apart, and corrected them likewise. That changed their energies by +0.10 eV at +2, −0.04 eV at +1, −0.08 eV at 0, −0.01 eV at −1 and +0.04 eV at −2. HSE06 wasn't run in that cell, and its energies at those charges are given the same changes. Any other charge takes the change of the nearest one that was repeated.", "As the Fermi level rises through the gap, the defect's charge seems to go from +2 to 0, then −2. (+2/0) isn't settled, and came out 1.22 eV above the valence-band top and 4.49 eV below the conduction-band bottom. It takes more than one electron at once (negative U), and there the charge +1 lies 0.41 eV higher. (0/−2) lies 1.64 eV above the valence-band top and 4.07 eV below the conduction-band bottom. It takes more than one electron at once (negative U), and there the charge −1 lies 0.82 eV higher.", "Counting from the valence-band top, the study from r²SCAN's energies, in the same gap, has (+2/0) at 1.10 eV; (0/−2) at 1.51 eV. Not all of that study's levels are settled.", "At a charge of −2, it has 8 O at 2.22 to 2.55 Å, where Zr had 8 O at 2.07 to 2.41 Å. At a charge of 0, it has 8 O at 2.20 to 2.64 Å, where Zr had 8 O at 2.07 to 2.41 Å, and one O atom has moved 1.1 Å towards the defect's site, and two O have formed a bond of 1.44 Å. At a charge of +2, it has 6 O at 2.23 to 2.42 Å, where Zr had 8 O at 2.07 to 2.41 Å (of which 2 O are now 3.15 to 3.19 Å away), and 2 O atoms have moved 1.3 to 1.4 Å away from the defect's site, and two O have formed a bond of 1.43 Å.", "The defect's own relaxation in HSE06 gained 0.10 eV at +2, 0.09 eV at +1, 0.05 eV at 0, 0.03 eV at −1 and 0.01 eV at −2.", "The following capture's numbers are only for information, and aren't settled, since one of its two states isn't counted as stable. At a charge of +2 the defect can capture an electron from the conduction-band bottom, which frees 4.08 eV. The atoms then move, by 12.5 amu^½ Å in mass-weighted distance, and give 3.74 eV to phonons, so the emission peaks at 0.34 eV. Of that relaxation, 0.28 eV is the correction for the cell's size, mostly for the ions' polarisation beyond it. The motion and its forces are only those within the cell. By the forces that set off that motion, the phonons' mean energy is 29 meV, and so the Huang–Rhys factor is 130. That makes the band 0.77 eV wide at half its height in the cold, and 1.09 eV at 300 K. The two states' parabolas cross 0.01 eV up, which is the classical barrier to capture without light. Any error in HSE06's gap passes into these energies. This capture is at the level (+2/+1), 1.63 eV above the valence-band top and 4.08 eV below the conduction-band bottom. That isn't among the levels above, since the state at a charge of +1 misses being stable by 0.41 eV where it comes nearest. In that state, with one unpaired electron and 66% of the atoms' spin on one O, it has 8 O at 2.19 to 2.65 Å, where Zr had 8 O at 2.07 to 2.41 Å, and one O atom has moved 1.1 Å towards the defect's site, and two O have formed a bond of 1.43 Å.", "HSE06 often makes so wide a gap too narrow, by a few tenths of an eV or, in the widest, by over 2 eV, so levels may lie further from one edge or both than is given, and one just inside the true gap may be missed."], "on DD-RSH-CAM": ["Our DFT code then relaxed the perfect cell and seven of the defect's structures in DD-RSH-CAM, on the same lattice. The perfect cell's atoms moved by up to 0.03 Å, which gained 0.08 eV, and the defect's structures were given the same moves beforehand. The valence-band top and the gap of 6.64 eV are DD-RSH-CAM's by our DFT code for the crystal's own cell, whose atoms were relaxed likewise, but on a k-mesh and with its symmetry kept. That widened the gap by 0.03 eV. DD-RSH-CAM's share of exact exchange falls from 100% at short range to 20% at long range, which is the inverse of the crystal's electronic permittivity, and is half way between at 0.3 Å. Where a band edge is made of d levels whose shell isn't full, DD-RSH-CAM's gap can be far too wide: by 1 to 3 eV in the monoxides from MnO to NiO (Liu et al., 2020, J. Phys.: Condens. Matter 32, 015502). In our tests it is 0.7 eV too wide in TiO₂, whose shell is empty, and in LiCoO₂, whose cobalt has no moment, it is 6.5 eV where HSE06 gives 4.2.", "The study in r²SCAN has these doubts. At a charge of +2, but for the move of the valence-band top to HSE06's, holes are bound hardly more deeply than in the perfect crystal, if at all, and may lie on the host. So that charge isn't counted. Whether a charge more positive than 0 is stable isn't known, since that turns on an energy that this method can't give. The hybrid started only from its structures and what those became in the other hybrid, so a level beside a charge of +2 isn't settled here either.", "At a charge of +2, some of the holes are in a bond between the host's own O atoms. In DD-RSH-CAM the lowest such bond that we found in the perfect crystal, calculated likewise, has its own level (+2/0) 1.98 eV above the valence-band top. The defect's state in DD-RSH-CAM lies 0.29 eV higher than it would with such holes in such bonds far away, so they are taken as the host's, and that method counts no charge from +2 up. Whether a charge more positive than 0 is stable isn't known.", "At each structure's end our DFT code searched for a lower electronic state, with the net spin free. The atoms were held in that search, so it can miss a state that is lower only once they have moved. For the states that count it found none more than 0.03 eV lower.", "At a charge of +1 the defect was also relaxed from the structure and spin that it has in HSE06, which gave no clearly lower state that it holds tightly.", "With r²SCAN, VASP also relaxed the states that are stable or nearly so in a larger supercell, of 144 atoms whose images lie 12.7 Å apart, and corrected them likewise. That changed their energies by +0.10 eV at +2, −0.04 eV at +1, −0.08 eV at 0, −0.01 eV at −1 and +0.04 eV at −2. DD-RSH-CAM wasn't run in that cell, and its energies at those charges are given the same changes. Any other charge takes the change of the nearest one that was repeated.", "As the Fermi level rises through the gap, the defect's charge seems to go from +2 to 0, then −2. (+2/0) isn't settled, and came out 1.83 eV above the valence-band top and 4.81 eV below the conduction-band bottom. It takes more than one electron at once (negative U), and there the charge +1 lies 0.24 eV higher. (0/−2) lies 2.29 eV above the valence-band top and 4.35 eV below the conduction-band bottom. It takes more than one electron at once (negative U), and there the charge −1 lies 0.79 eV higher.", "Counting from the valence-band top, the study from r²SCAN's energies, in HSE06's gap of 5.7 eV, has (+2/0) at 1.10 eV; (0/−2) at 1.51 eV. That puts (+2/0) 4.60 eV and (0/−2) 4.20 eV below HSE06's conduction-band bottom. Not all of that study's levels are settled.", "At a charge of −2, it has 8 O at 2.23 to 2.55 Å, where Zr had 8 O at 2.06 to 2.42 Å. At a charge of 0, it has 8 O at 2.20 to 2.63 Å, where Zr had 8 O at 2.06 to 2.42 Å, and one O atom has moved 1.2 Å towards the defect's site, and two O have formed a bond of 1.42 Å. At a charge of +2, it has 6 O at 2.22 to 2.42 Å, where Zr had 8 O at 2.06 to 2.42 Å (of which 2 O are now 3.18 to 3.23 Å away), and 2 O atoms have moved 1.3 to 1.4 Å away from the defect's site, and two O have formed a bond of 1.42 Å.", "The defect's own relaxation in DD-RSH-CAM gained 0.21 eV at +2, 0.25 eV at +1, 0.10 eV at 0, 0.08 eV at −1 and 0.02 eV at −2.", "The following capture's numbers are only for information, and aren't settled, since one of its two states isn't counted as stable. At a charge of +2 the defect can capture an electron from the conduction-band bottom, which frees 4.57 eV. The atoms then move, by 11.3 amu^½ Å in mass-weighted distance, and give 3.96 eV to phonons, so the emission peaks at 0.61 eV. Of that relaxation, 0.32 eV is the correction for the cell's size, mostly for the ions' polarisation beyond it. The motion and its forces are only those within the cell. Any error in DD-RSH-CAM's gap passes into these energies. So this capture's relaxation may include a step from one well to another, which one pair of parabolas doesn't describe, and no phonon energy, Huang–Rhys factor, barrier or width is given. This capture is at the level (+2/+1), 2.07 eV above the valence-band top and 4.57 eV below the conduction-band bottom. That isn't among the levels above, since the state at a charge of +1 misses being stable by 0.24 eV where it comes nearest. In that state, with one unpaired electron and 81% of the atoms' spin on one O, it has 7 O at 2.19 to 2.65 Å, where Zr had 8 O at 2.06 to 2.42 Å (of which 1 O is now 2.70 Å away), and one O atom has moved 1.2 Å towards the defect's site, and two O have formed a bond of 1.42 Å."]}, "run_times": ["HSE06 single point, with a search for lower states, in our DFT code, 2 runs (60 atoms): 186 to 256 s each on 8 vCPUs (AMD EPYC).", "HSE06 relaxation, with a search for lower states, in our DFT code, 9 runs (60 atoms): 112 to 2,148 s each on 8 vCPUs (AMD EPYC, Intel Xeon).", "HSE06 band edges of the host in our DFT code (6 atoms): 7 s on 16 vCPUs (AMD EPYC).", "HSE06 relaxation of the host's own cell in our DFT code (6 atoms): 18 s on 8 vCPUs (AMD EPYC).", "HSE06 band edges of the host in our DFT code (6 atoms): 16 s on 8 vCPUs (AMD EPYC).", "DD-RSH-CAM single point, with a search for lower states, in our DFT code, 2 runs (60 atoms): 276 to 977 s each on 8 vCPUs (AMD EPYC, Intel Xeon).", "DD-RSH-CAM relaxation, with a search for lower states, in our DFT code, 10 runs (60 atoms): 160 to 5,455 s each on 8 vCPUs (AMD EPYC, Intel Xeon).", "DD-RSH-CAM band edges of the host in our DFT code (6 atoms): 8 s on 16 vCPUs (AMD EPYC).", "DD-RSH-CAM relaxation of the host's own cell in our DFT code (6 atoms): 31 s on 8 vCPUs (Intel Xeon).", "DD-RSH-CAM band edges of the host in our DFT code (6 atoms): 13 s on 8 vCPUs (AMD EPYC).", "HSE06 single point of a reference in our DFT code, 2 runs (2 atoms): 36 to 41 s each on 8 vCPUs (AMD EPYC).", "r²SCAN single point, with a search for lower states, in our DFT code, 4 runs (60 atoms): 27 to 43 s each on 8 vCPUs (AMD EPYC, Intel Xeon).", "r²SCAN single point of a reference in our DFT code, 2 runs (2 atoms): 3 to 8 s each on 8 vCPUs (AMD EPYC).", "G₀W₀ of the host in our DFT code (6 atoms): 6 s on 16 vCPUs (AMD EPYC).", "G₀W₀ of a doped supercell in our DFT code, 2 runs (60 atoms): 33 to 34 s each on 16 vCPUs (AMD EPYC)."]}